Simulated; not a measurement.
{"formula": "DyFeO3", "space_group": "Pnma", "property": "the electronic and static permittivities, Born charges and optical vibrations at Γ", "method": {"name": "the dielectric response, starting from the crystal as relaxed in BLYP", "program": "our DFT code", "run_in": "BLYP", "as_run": ["Our DFT code calculated the response to a field and the vibrations at Γ by perturbation theory in BLYP, for the relaxed crystal, in its magnetic order."], "by_quantity": ["birefringence: BLYP, of the electrons alone, at long wavelengths; in size", "refractive index: BLYP, of the electrons alone, at long wavelengths"], "in_general": "Perturbation theory gives the electronic permittivity and, except in most magnets, the Born charges. Where it can't take the ground state's functional, another stands in. Harmonic vibrations give the ions' part. Against measurements, r²SCAN's electronic permittivity was typically 5% off (HSE06's 2%), at worst 31% high or 66% low, and the top frequency 3%. Across 120 crystals, r²SCAN's static permittivity was typically 4% off below 20, and 21% above. Our DFT code gives the electrons' response and force constants. A repeat uses VASP. Our own scripts take slopes where runs give only forces or Berry phases, impose symmetry and sum rules, find the modes, and apply Gonze and Lee's formulas.", "caveats": ["In our tests r²SCAN's ε∞ was 7% above measurement in GaAs, but 29% in Cu₂O, whose band edge has d states.", "Our PAW files hold the 4f electrons of Dy in the core, as those of a trivalent ion, so its 4f moments and levels are left out unless a method treats that shell by name."]}, "notes": ["Our DFT code calculated the response to a field and the vibrations at Γ by perturbation theory in BLYP, for the relaxed crystal, in its magnetic order."], "caution": "Some of these results are doubtful; see the notes after them.", "structure": {"cell": {"a": 5.713, "b": 7.733, "c": 5.344}, "sites": [["Dy", "4c", 0.0725, 0.25, 0.4798], ["Fe", "4a", 0, 0, 0], ["O", "4c", 0.4578, 0.25, 0.6161], ["O", "8d", 0.1929, 0.5593, 0.6945]], "relaxed_in": "BLYP", "starting_structure": "a measured one from the Crystallography Open Database"}, "values": {"electronic_permittivity": 11.89, "static_permittivity": 65.8, "refractive_index": 3.448, "birefringence": 0.206, "lowest_optical_vibration_at_Γ_in_cm⁻¹": 60, "highest_vibration_at_Γ_without_the_longitudinal_shift_in_cm⁻¹": 522, "highest_vibration_at_Γ_with_the_longitudinal_shift_in_cm⁻¹": 528}, "notes_on_the_results": {"notes": ["Electronic permittivity ε∞, with the ions held: 12.53 along a, 12.02 along b and 11.12 along c, with a mean of 11.89. Well below the gap and above the vibrations, the mean gives a refractive index of 3.448, and the birefringence is 0.206. In BLYP, whose gaps are usually too narrow, the least direct gap is only 0.54 eV, so the index and the figures that follow from it may be too large. In our tests r²SCAN's ε∞ was 7% above measurement in GaAs, but 29% in Cu₂O, whose band edge has d states.", "Born charges in e, as means over directions: Dy +3.87 (principal values +3.61, +3.71 and +4.31), Fe +5.12, O1 −3.01 (principal values −3.92, −2.96 and −2.13), O2 −2.99 (principal values −4.06, −2.58 and −2.34).", "Static permittivity, with the ions free and the cell held: 68.0 along a, 71.6 along b and 57.8 along c, with a mean of 65.8. Of the 53.9 that the ions add to the mean, 10.1 comes from the vibration at 171 cm⁻¹ (kinetic energy 48% Fe and 43% O), 7.96 from that at 149 cm⁻¹ (79% Fe and 12% Dy) and 6.85 from that at 118 cm⁻¹ (51% O, 25% Dy and 24% Fe). The lowest vibration that adds 0.1 or more is at 85 cm⁻¹ (70% Dy and 27% Fe), and adds 1.57. The polar vibrations' mean frequency, weighted by what each adds and taken over inverse squares, is 156 cm⁻¹.", "Optical vibrations at Γ, without the longitudinal shift, run from 60 to 522 cm⁻¹, and number 57. The lowest one's kinetic energy is 77% Dy, 12% Fe and 11% O, and the highest one's 100% O. With the field that a long polar wave brings, the highest frequency in any direction is 528 cm⁻¹, and that vibration's kinetic energy is 89% O."], "on_the_method": {"caveats": ["In BLYP, whose gaps are usually too narrow, the least direct gap is only 0.54 eV, so the index and the figures that follow from it may be too large."]}}, "run_times": {"this_calculation": ["Our DFT code, BLYP DFPT Γ-point phonons, permittivity and Born charges with their ground state (20 atoms, 180 k-points, 960-point k-mesh for the field's response in a reduced basis, spin-polarised): 13 min on 32 vCPUs (AMD EPYC)."]}}